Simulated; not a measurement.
{"formula": "La2BiAsO6", "space_group": "Cmc2_1", "property": "Bader charges", "method": {"name": "r²SCAN, with Bader's analysis of the density", "program": "our DFT code", "known_error": "In our tests on over 100 crystals, our DFT code's and VASP's mean charges of an element differed by 0.01 e in the median, and by about 0.3 e at most, in perchlorates, where our DFT code's match a calculation with all the electrons."}, "notes": ["A Bader charge is not an oxidation state: in a salt it's usually smaller, and in an alloy it also counts how the atoms share the space.", "Our own script averages the atoms' charges, and gives any maximum of the density on a bond between two like atoms of a non-metal or metalloid to those atoms.", "The values leave out spin–orbit coupling.", "The remaining notes are on the crystal's structure and ground state.", "With spin–orbit coupling a gap in r²SCAN is usually too narrow, so it needn't be nearer the real one than the gap without."], "values": {"mean_charges_e": {"La": 2.18, "Bi": 1.86, "As": 1.69, "O": -1.32}, "mean_basin_volumes_Å3": {"La": 19.5, "Bi": 20.3, "As": 16.8, "O": 15.4}}, "structure": {"cell": {"a": 9.346, "b": 11.595, "c": 6.22}, "sites": [["La", "8b", 0.2, 0.1126, 0], ["Bi", "4a", 0, 0.4023, 0.004], ["As", "4a", 0, 0.17, 0.4378], ["O", "4a", 0, 0.0457, 0.2578], ["O", "4a", 0, 0.2281, 0.8979], ["O", "8b", 0.1458, 0.2492, 0.3253], ["O", "8b", 0.1681, 0.4697, 0.7921]], "relaxed_in": "r²SCAN", "starting_structure": "a calculated one from the Open Quantum Materials Database"}, "ground_state": {"method": "r²SCAN", "program": "our DFT code", "energy_above_hull_meV_per_atom": 114, "magnetic_order": "none"}, "notes_on_the_results": {"notes": ["The remaining notes are on the crystal's structure and ground state.", "Without spin–orbit coupling, a wide gap in r²SCAN of an oxide of Bi is typically within about 10% of the measured edge of absorption."]}, "run_times": {"this_property": ["Our DFT code, r²SCAN single point with Bader charges (20 atoms, 120 k-points): 47 s on 4 vCPUs (AMD EPYC)."]}}